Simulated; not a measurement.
{"material": "amorphous SiO₂/largely crystalline HfO₂ with an oxide layer of Ca, at 3.6×10¹⁴ cations/cm²", "family": "thinner and thicker dipole layers between amorphous silica and largely crystalline hafnia", "design": {"dopant": "Ca", "codopant": null, "share": 50, "cations": 4}, "added_cations_1e14_per_cm2": {"Ca": 3.63}, "method": "Learned potentials made this structure. NEP89 quenched the two films, and PET-MAD relaxed them, and then, with every mass set to 25 u, melted the middle of the stack at 5000 K, held it at 3200 K for 4.5 ps, cooled it to 1400 K in 9 ps and then to 100 K, and relaxed it. r²SCAN at 500 eV (PAW, Γ point, dipole correction) then relaxed it for up to 12 steps, towards 0.12 eV/Å. Atoms tagged 0 stayed where the potentials put them, and those tagged 2 moved as one body. The undoped stacks' and crystalline oxides' values were calculated beforehand in the DFT code, with the same PAW files. A threshold shift is the vacuum step of a blank, which is the same stack with a layer of HfO₂, less this stack's. The blank's layer has as many cations as this one. What HSE06 adds to the blank is taken from a blank with eight. No cell was tested for whether bonds still join the silica to the hafnia.", "check_against_measurements": "At this dose the method failed its check. With La, Al and Y, mean shifts from the blank were 0.165 V off, where predicting no shift gives 0.166, though the three came out in the measured order. From the stack with no layer, which wasn't the check's zero, they were 0.05 V off. The measured values were interpolated or scaled from other doses, and the other elements and quantities are unchecked at this one. No measured shift was compared for Ca.", "limits": "There is no silicon channel, gate metal or fixed charge, and the layer was put at the interface by hand. The potentials have no explicit long-range electrostatics. PET-MAD's energies favour large dipoles more than r²SCAN's do, so it probably exaggerates differences between layers. The slab's free faces can set its gap. The melt's height is fixed by an assumed volume for each oxide, which the added thickness mostly repeats.", "note": "This is one small glass. Its step scatters from glass to glass by 0.6 to 1.2 V, depending on the layer, so only the mean of many is a prediction. A state's shares are as the DFT code divides it among the atoms, and another division would give other shares.", "zero_of_the_shifts": "The blank only adds HfO₂ to HfO₂, which should shift nothing, yet its vacuum step lies 0.21 ± 0.05 V from that of the stack with no layer, for an unknown cause. So the zero of these shifts is unsure by about that much, and those from the blank were mostly more negative than the measured ones.", "threshold_shift_of_all_cells_V": {"mean": -0.455, "standard_error": 0.08, "cells": 128, "mean_from_the_stack_with_no_layer": -0.241}, "r2SCAN": {"vacuum_step_hafnia_less_silica_eV": 0.259, "slab_gap_eV": 3.764, "highest_filled_state_shares": {"O": 0.94, "Si": 0.0, "Hf": 0.05, "Ca": 0.01}, "lowest_empty_state_shares": {"O": 0.63, "Si": 0.18, "Hf": 0.11, "Ca": 0.08}, "threshold_shift_V": -2.179, "largest_force_left_eV_per_angstrom": 0.089, "dopants": {"Ca": {"effective_coordination_number": 4.67, "oxygen_bond_angstrom": 2.315, "share_of_its_oxygens_on_Si": 0.53, "share_of_its_oxygens_on_Hf": 0.47}}, "Si_O_Si_bridges": 45, "oxygens_on_one_Si": 6, "O_O_bonds": 0}, "structure_from_the_learned_potentials": {"cell_angstrom": [10.5, 10.5, 28.0], "elements": "O O O O O O O O Si O Si O O O Si O Si O O Si O Si O O Si Si Si O O O Si O O O Si O Si O O O Si O O O O O O O O Si Si Si Si O Si O O O O Si O O Si O Si O Si O O O Si Si Hf O O Hf Hf O O O O Hf O O O O O Hf O Hf O O O O Hf O O Hf O Hf O Hf O O O O O O Hf O O O O Hf Hf Hf O Hf O O Hf O O O Hf O Hf O O O Hf Hf O O Hf O Hf O O O Hf O Hf O Ca O Ca O O Ca Ca O", "tags": "00101010110110110010100000011110010101010110100010100010111100111010101121212222121221211112112121121212221122221211212211212212212211211112121111111111", "positions_angstrom": [[5.346, 7.885, 5.674], [6.791, 5.822, 6.074], [7.441, 10.002, 10.587], [0.037, 2.566, 6.89], [5.196, 5.889, 11.669], [3.437, 4.273, 8.308], [7.904, 5.627, 12.203], [1.665, 0.792, 5.921], [2.863, 9.016, 12.985], [7.588, 1.956, 10.514], [1.586, 2.216, 6.684], [7.095, 4.891, 9.853], [1.522, 9.896, 10.062], [2.336, 8.826, 7.42], [8.051, 0.651, 9.657], [1.904, 3.547, 10.257], [7.77, 0.373, 6.522], [4.191, 5.452, 6.05], [6.199, 3.594, 11.959], [1.474, 7.513, 7.896], [5.475, 1.145, 12.082], [8.383, 5.905, 6.344], [7.542, 0.557, 8.118], [5.347, 9.317, 7.87], [9.937, 8.491, 6.134], [5.214, 8.133, 8.985], [2.143, 9.734, 6.059], [0.068, 6.842, 12.162], [6.693, 8.391, 12.536], [3.951, 8.698, 9.797], [0.268, 0.139, 10.816], [5.153, 6.782, 8.069], [8.458, 3.424, 8.209], [3.011, 2.422, 12.414], [2.932, 2.97, 9.124], [3.24, 10.396, 12.13], [5.375, 6.476, 6.472], [8.69, 7.698, 10.809], [8.534, 5.994, 7.969], [2.522, 7.964, 11.738], [9.028, 3.075, 6.711], [7.718, 1.942, 13.277], [9.65, 5.23, 10.221], [8.937, 9.77, 6.223], [6.464, 7.978, 15.283], [9.098, 7.178, 5.597], [3.725, 9.862, 5.618], [1.899, 6.135, 7.117], [9.674, 0.489, 9.683], [8.52, 4.809, 9.079], [7.29, 8.484, 11.088], [2.922, 4.879, 6.878], [5.168, 9.394, 6.241], [10.449, 7.977, 7.588], [0.009, 8.357, 12.953], [0.84, 8.941, 5.355], [6.39, 7.8, 9.951], [0.711, 1.519, 11.522], [10.237, 9.59, 11.928], [1.551, 2.879, 11.803], [6.382, 10.398, 5.808], [2.355, 1.893, 8.07], [2.444, 8.596, 10.243], [3.887, 1.933, 10.061], [6.832, 2.129, 11.955], [8.192, 1.866, 6.014], [3.919, 1.341, 11.619], [2.261, 3.598, 6.086], [1.745, 7.305, 9.479], [8.988, 4.465, 5.859], [9.175, 6.291, 11.411], [6.51, 5.062, 11.364], [4.106, 2.578, 22.22], [4.084, 4.103, 18.181], [2.818, 4.331, 22.59], [5.656, 7.906, 17.389], [1.441, 4.33, 21.12], [0.319, 9.581, 20.824], [8.099, 6.074, 20.63], [8.093, 9.575, 20.629], [6.882, 9.588, 17.308], [4.103, 9.578, 22.221], [9.355, 0.853, 18.345], [5.572, 6.079, 20.822], [5.257, 7.828, 22.641], [6.922, 4.495, 18.939], [2.845, 9.579, 20.638], [5.814, 4.618, 17.202], [1.717, 5.887, 16.976], [0.346, 4.364, 17.18], [6.597, 2.633, 17.217], [8.063, 7.827, 22.582], [4.119, 1.119, 18.371], [1.635, 4.357, 19.005], [1.44, 7.831, 21.122], [1.522, 2.812, 16.901], [2.812, 0.829, 22.592], [3.124, 9.602, 18.637], [1.819, 8.028, 18.815], [4.109, 6.078, 22.218], [9.502, 4.3, 18.685], [6.692, 4.33, 21.115], [1.747, 0.685, 18.996], [0.004, 7.831, 22.645], [5.259, 4.329, 22.643], [2.815, 7.831, 22.594], [9.6, 6.074, 16.578], [9.156, 8.896, 16.561], [9.352, 9.578, 22.213], [2.849, 6.082, 20.637], [0.321, 2.581, 20.824], [5.568, 9.581, 20.825], [6.302, 4.302, 15.208], [9.354, 2.58, 22.214], [5.738, 0.698, 17.316], [7.408, 2.684, 15.193], [5.255, 0.83, 22.645], [2.651, 2.525, 18.485], [8.062, 0.831, 22.578], [0.002, 0.83, 22.642], [8.36, 7.46, 15.585], [1.392, 8.825, 13.735], [8.065, 4.332, 22.591], [6.961, 7.761, 19.025], [6.685, 0.83, 21.113], [8.095, 2.588, 20.63], [8.498, 9.56, 18.514], [0.324, 6.082, 20.829], [0.006, 4.328, 22.644], [4.536, 6.219, 16.874], [1.438, 0.83, 21.12], [9.353, 6.078, 22.216], [4.256, 7.794, 18.857], [9.546, 7.798, 18.833], [6.688, 7.83, 21.112], [6.173, 1.086, 15.364], [3.081, 6.018, 18.415], [4.058, 8.558, 13.879], [9.003, 3.072, 16.405], [2.847, 2.576, 20.638], [8.447, 6.14, 18.598], [5.569, 2.581, 20.825], [8.319, 2.528, 18.451], [7.127, 6.285, 17.026], [5.93, 9.885, 13.969], [6.907, 0.905, 19.03], [0.554, 7.804, 17.058], [4.35, 9.533, 16.963], [9.332, 8.053, 13.962], [5.427, 6.735, 13.712], [1.922, 5.681, 11.353], [0.984, 4.118, 12.562]]}, "structure_after_r2SCAN": {"cell_angstrom": [10.5, 10.5, 28.0], "elements": "O O O O O O O O Si O Si O O O Si O Si O O Si O Si O O Si Si Si O O O Si O O O Si O Si O O O Si O O O O O O O O Si Si Si Si O Si O O O O Si O O Si O Si O Si O O O Si Si Hf O O Hf Hf O O O O Hf O O O O O Hf O Hf O O O O Hf O O Hf O Hf O Hf O O O O O O Hf O O O O Hf Hf Hf O Hf O O Hf O O O Hf O Hf O O O Hf Hf O O Hf O Hf O O O Hf O Hf O Ca O Ca O O Ca Ca O", "tags": "00101010110110110010100000011110010101010110100010100010111100111010101121212222121221211112112121121212221122221211212211212212212211211112121111111111", "positions_angstrom": [[5.346, 7.885, 5.674], [6.791, 5.822, 6.074], [7.525, 10.029, 10.58], [0.037, 2.566, 6.89], [5.289, 6.03, 11.764], [3.437, 4.273, 8.308], [7.978, 5.599, 12.215], [1.665, 0.792, 5.921], [2.902, 9.106, 12.97], [7.593, 2.001, 10.496], [1.586, 2.216, 6.684], [7.106, 4.951, 9.866], [1.542, 9.935, 10.017], [2.336, 8.826, 7.42], [8.076, 0.695, 9.653], [1.916, 3.569, 10.25], [7.77, 0.373, 6.522], [4.191, 5.452, 6.05], [6.125, 3.659, 11.881], [1.474, 7.513, 7.896], [5.519, 1.217, 12.085], [8.383, 5.905, 6.344], [7.542, 0.557, 8.118], [5.347, 9.317, 7.87], [9.937, 8.491, 6.134], [5.214, 8.133, 8.985], [2.143, 9.734, 6.059], [0.115, 6.883, 12.127], [6.715, 8.53, 12.571], [3.934, 8.687, 9.759], [0.292, 0.192, 10.768], [5.153, 6.782, 8.069], [8.458, 3.424, 8.209], [3.05, 2.486, 12.39], [2.932, 2.97, 9.124], [3.272, 10.461, 12.076], [5.375, 6.476, 6.472], [8.667, 7.686, 10.824], [8.534, 5.994, 7.969], [2.559, 8.024, 11.737], [9.028, 3.075, 6.711], [7.78, 2.197, 13.246], [9.67, 5.238, 10.196], [8.937, 9.77, 6.223], [6.559, 8.323, 15.304], [9.098, 7.178, 5.597], [3.725, 9.862, 5.618], [1.899, 6.135, 7.117], [9.706, 0.584, 9.638], [8.52, 4.809, 9.079], [7.301, 8.533, 11.116], [2.922, 4.879, 6.878], [5.168, 9.394, 6.241], [10.449, 7.977, 7.588], [0.041, 8.42, 12.888], [0.84, 8.941, 5.355], [6.383, 7.87, 9.97], [0.752, 1.543, 11.513], [10.241, 9.621, 11.839], [1.574, 2.91, 11.799], [6.382, 10.398, 5.808], [2.355, 1.893, 8.07], [2.441, 8.625, 10.235], [3.919, 1.966, 10.041], [6.856, 2.238, 11.944], [8.192, 1.866, 6.014], [3.964, 1.401, 11.608], [2.261, 3.598, 6.086], [1.735, 7.324, 9.484], [8.988, 4.465, 5.859], [9.217, 6.296, 11.402], [6.544, 5.14, 11.399], [4.289, 3.056, 22.218], [4.247, 4.564, 18.195], [3.0, 4.809, 22.588], [5.806, 8.353, 17.409], [1.624, 4.807, 21.118], [0.502, 10.058, 20.822], [8.281, 6.551, 20.627], [8.276, 10.052, 20.627], [7.038, 10.03, 17.269], [4.286, 10.056, 22.219], [9.504, 1.281, 18.317], [5.755, 6.556, 20.82], [5.44, 8.306, 22.639], [7.086, 4.929, 18.934], [3.028, 10.056, 20.635], [5.974, 5.043, 17.218], [1.894, 6.354, 16.948], [0.539, 4.831, 17.19], [6.732, 3.069, 17.168], [8.246, 8.304, 22.58], [4.262, 1.596, 18.312], [1.797, 4.848, 18.991], [1.623, 8.308, 21.12], [1.704, 3.287, 16.883], [2.995, 1.306, 22.59], [3.266, 10.074, 18.632], [1.978, 8.502, 18.771], [4.292, 6.556, 22.216], [9.661, 4.721, 18.664], [6.875, 4.807, 21.113], [1.917, 1.164, 18.998], [0.186, 8.308, 22.643], [5.442, 4.806, 22.64], [2.998, 8.309, 22.591], [9.762, 6.492, 16.591], [9.283, 9.301, 16.492], [9.534, 10.056, 22.211], [3.032, 6.56, 20.634], [0.504, 3.058, 20.822], [5.75, 10.058, 20.823], [6.434, 4.744, 15.169], [9.536, 3.057, 22.212], [5.882, 1.137, 17.29], [7.503, 3.075, 15.154], [5.438, 1.307, 22.642], [2.818, 2.995, 18.49], [8.244, 1.308, 22.576], [0.185, 1.307, 22.64], [8.474, 7.817, 15.62], [1.407, 8.931, 13.67], [8.247, 4.809, 22.589], [7.144, 8.235, 19.018], [6.868, 1.308, 21.11], [8.278, 3.065, 20.628], [8.637, 9.99, 18.498], [0.507, 6.559, 20.827], [0.189, 4.805, 22.642], [4.702, 6.659, 16.89], [1.621, 1.307, 21.118], [9.536, 6.555, 22.214], [4.417, 8.26, 18.873], [9.714, 8.246, 18.794], [6.87, 8.308, 21.11], [6.238, 1.48, 15.322], [3.241, 6.494, 18.411], [4.08, 8.698, 13.904], [9.096, 3.465, 16.351], [3.03, 3.054, 20.636], [8.631, 6.571, 18.614], [5.752, 3.058, 20.822], [8.471, 2.952, 18.424], [7.288, 6.701, 17.056], [5.966, 10.11, 14.045], [7.059, 1.368, 19.008], [0.71, 8.262, 17.011], [4.506, 9.971, 16.954], [9.362, 8.15, 13.891], [5.544, 6.888, 13.854], [2.024, 5.717, 11.422], [1.007, 4.156, 12.55]]}, "run_times": ["melt and quench of 2 cells with the learned potential PET-MAD, 64 runs (152 atoms): 1,801 to 5,402 s each on 4 vCPUs (AMD EPYC, Intel Xeon).", "r²SCAN relaxation, 128 runs (152 atoms): 85 to 883 s each on 16 vCPUs (AMD EPYC, Intel Xeon).", "HSE06 single point, 4 runs (152 atoms): 352 to 643 s each on 16 vCPUs (AMD EPYC, Intel Xeon)."]}